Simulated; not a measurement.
{"formula": "SrMgAu2Sn", "space_group": "I-4m2", "property": "relaxed structure and formation energy", "method": {"name": "r²SCAN", "program": "our DFT code", "known_error": "On alloys and other crystals with few anions or none in our tests, it missed measured formation enthalpies by 0.05 eV per atom and volumes by 1.5% on average. Its competing phases and elements may have used any of our builds. Put on one zero, their energies agreed within 0.13 meV per atom in nine of ten, but about one magnetic run in fifty ended in another state."}, "notes": ["A learned potential took the relaxation's first steps, and DFT finished it. No distortion of lower symmetry was looked for, except any that an order of spins or orbitals brings, so the crystal may be unstable against one.", "The values with spin–orbit coupling rest on a further run, with no atom moved. All the others leave it out. In our tests on six compounds, our DFT code and VASP differed by 0.01 eV per atom on average in the coupling's effect on the formation energy.", "The hull is built from a list of measured and predicted phases of these elements, in the same method. Most of those were relaxed by a learned potential and then loosely by DFT, which in a few left the potential's cell as it was.", "In our tests the cohesive energies of 22 transition metals missed by 0.4 eV per atom on average, and a compound carries its elements' errors in proportion.", "The states at the Fermi level are averaged over about 0.1 eV.", "The formation energy is relative to fcc Sr (ferromagnetic in r²SCAN, unlike the real metal; the moments lower that metal by about 8 meV per Sr atom), hcp Mg, fcc Au and grey Sn.", "Our list of phases has no other structure of this formula, so none was compared.", "r²SCAN puts grey tin, the reference for Sn, about 0.1 eV per atom too far below white tin, the metal (against the real difference in Mehl et al., arXiv:2010.07168). So a metal's formation energy can be about 0.1 eV too high for each Sn atom, as our fit to measured intermetallics also finds, with a wide scatter. That changes its energy above the hull only where elemental Sn is a competing phase."], "values": {"formation_energy_eV_per_atom": -0.658, "energy_above_hull_meV_per_atom": 74, "cohesive_energy_eV_per_atom": 3.38, "band_gap_eV": 0.0, "states_at_fermi_level_per_eV_per_atom": 0.56, "unenhanced_sommerfeld_coefficient_mJ_per_K2_per_mol_of_atoms": 1.31, "density_g_per_cm3": 8.59, "volume_Å3_per_atom": 24.15, "magnetic_order": "none", "formation_energy_with_spin_orbit_eV_per_atom": -0.673, "band_gap_with_spin_orbit_eV": 0.0, "states_at_fermi_level_with_spin_orbit_per_eV_per_atom": 0.57, "dimensions_of_bonding": 3, "is_polar": false, "nearest_neighbours_Å": {"Au–Au": 2.75, "Au–Sn": 2.78, "Mg–Au": 2.78, "Sr–Au": 3.45}, "neighbours": {"Sr": "8 Au at 3.45 Å, 4 Mg at 3.76 Å and 4 Sn at 3.76 Å", "Mg": "4 Au at 2.78 Å, 4 Sn at 3.16 Å and 4 Sr at 3.76 Å [distorted cuboctahedron]", "Au": "1 Au at 2.75 Å, 2 Mg at 2.78 Å, 2 Sn at 2.78 Å and 4 Sr at 3.45 Å", "Sn": "4 Au at 2.78 Å, 4 Mg at 3.16 Å and 4 Sr at 3.76 Å [distorted cuboctahedron]"}, "lowest_mixture_of_other_formulas": [{"formula": "SrAuSn", "space_group": "Pnma", "share_of_atoms": 0.6, "formation_energy_eV_per_atom": -0.815, "structure_is_from": "the Materials Project"}, {"formula": "MgAu", "space_group": "Pm-3m", "share_of_atoms": 0.4, "formation_energy_eV_per_atom": -0.61, "structure_is_from": "the Materials Project"}], "energy_above_that_mixture_meV_per_atom": 74}, "structure": {"cell": {"a": 4.474, "c": 12.065}, "sites": [["Sr", "2a", 0, 0, 0], ["Mg", "2c", 0, 0.5, 0.25], ["Au", "4e", 0, 0, 0.3862], ["Sn", "2d", 0, 0.5, 0.75]], "relaxed_in": "r²SCAN", "before_relaxation": {"source": "a calculated one from the Alexandria database", "space_group": "I-4m2", "cell": {"a": 4.495, "c": 12.287}, "sites": [["Sr", "2a", 0, 0, 0], ["Mg", "2c", 0, 0.5, 0.25], ["Au", "4e", 0, 0, 0.3873], ["Sn", "2d", 0, 0.5, 0.75]]}}, "notes_on_the_results": {"notes": ["No lower state came from starting with parallel spins. The first, coarse run had moments, which died in the relaxation."]}, "run_times": {"relaxation_and_ground_state": ["The learned potential PET-MAD, first guess at the structure, which DFT may not use (5 atoms): 10 s on 4 vCPUs (Intel Xeon).", "Our DFT code, r²SCAN single point, 5 runs (5 atoms): from 5 s (256 k-points, light settings) to 13 s (864 k-points) on 4 vCPUs (AMD EPYC), summing to 49 s.", "Our DFT code, r²SCAN relaxation (5 atoms, 288 k-points, spin-polarised, 5 steps): 32 s on 4 vCPUs (AMD EPYC).", "Our DFT code, r²SCAN relaxation (5 atoms, 864 k-points, 5 steps): 16 s on 16 vCPUs (AMD EPYC).", "Our DFT code, r²SCAN single point with band energies (5 atoms, 400 k-points, bands at 172 k-points): 24 s on 4 vCPUs (AMD EPYC).", "Our DFT code, r²SCAN single point with density of states (5 atoms, 147 k-points, 1,176-point k-mesh for the density of states): 9 s on 4 vCPUs (AMD EPYC).", "Our DFT code, r²SCAN+SOC single point with density of states (5 atoms, 147 k-points, 1,176-point k-mesh for the density of states): 20 s on 16 vCPUs (AMD EPYC).", "Together these used 18 vCPU-minutes."]}}